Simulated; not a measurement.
{"formula": "Zr6CO2", "space_group": "P-31m", "property": "optical response and colour of a metal", "method": {"name": "r²SCAN", "program": "dft", "known_error": "In our tests on 21 metals, its reflectance near 633 nm missed the measured one by 4 percentage points in the median, but by 19 to 28 in copper, TiN and AuAl₂, and in an earlier test by 38 in VN."}, "notes": ["The spectrum is that of independent particles, without local fields or spin–orbit coupling. The free electrons' damping isn't calculated, but taken as 0.1 eV. The transitions between bands are smeared by 0.1 eV, and their lifetimes, which would smooth peaks and dips, are left out.", "A reflectance is a flat surface's at normal incidence, and the colour is that of its mirror reflection in daylight. They and ε are means over polarisations. The film is free-standing and has that mean ε, and the sunlight is AM1.5G. The sphere is far smaller than the wavelength, and a value for a range is a mean over photon energy.", "The lowest plasmon is taken as the first energy at which ε₁ rises through zero with an ε₂ under 2, or under 5 if that zero is sharp. The strongest peak of energy loss can lie far higher. Over 8 eV ε₁ often grazes zero, so the plasmon can be many eV wide, and another zero could have counted. Its energy hasn't been tested against measurement."], "values": {"unscreened_plasma_energy_of_free_electrons_eV": 2.8, "polarisation_of_plasmon_and_onset": "none, as they are those of the mean ε", "lowest_plasmon_eV": 16.35, "interband_onset_eV": null, "reflectance_percent": {"450 nm": 45, "550 nm": 44, "633 nm": 47, "650 nm": 48}, "permittivity_at_633_nm": {"ε1": 3.1, "ε2": 16}, "interband_ε2": {"0.5 eV": 61, "0.75 eV": 40, "1 eV": 24, "1.25 eV": 16, "1.5 eV": 17, "2 eV": 16, "3 eV": 13, "5 eV": 7.4}, "colour_CIELAB": {"L*": 73, "a*": 2, "b*": 0, "C*": 2}, "sunlight_absorbed_by_an_opaque_piece_percent": 49, "daylight_through_a_10_nm_film_percent": 30, "width_of_hyperbolic_range_eV": 0.0, "absorption_of_a_small_sphere_in_water_um2_per_um3": {"400 to 700 nm": 15, "700 to 1350 nm": 6.9}, "mean_interband_ε2_from_800_to_2500_nm": 28}, "structure": {"cell": {"a": 5.683, "c": 5.229}, "sites": [["Zr", "6k", 0.33, 0, 0.2498], ["C", "1a", 0, 0, 0], ["O", "2d", "1/3", "2/3", 0.5]], "relaxed_in": "r²SCAN", "starting_structure": "a calculated one, made by putting other elements into a structure from the Materials Project or the Crystallography Open Database and relaxing it with the learned potential PET-OMat"}, "ground_state": {"method": "r²SCAN", "program": "dft", "energy_above_hull_meV_per_atom": 71, "magnetic_order": "none"}, "notes_on_the_results": {"notes": ["The mean ε₁ first rises through zero at 1.22 eV, but with an ε₂ of 16 that is too damped to count as a plasmon. The lowest zero that is sharp, or has little loss, is the plasmon at 16.35 eV.", "The mean ε₂ of the transitions between bands is already over 1 at 0.3 eV, the lowest energy that is looked at, so no onset is given. A clear window, in which it stays under 1 just above the plasmon, is looked for only where the plasmon lies under 5 eV.", "At 633 nm, depending on the polarisation, it reflects 46% across c and 50% along c, a contrast of 3 points by the unrounded values.", "The absorption of a small sphere of it in water has no strong, clear peak between 0.5 and 5 eV, but rises to 61 μm² per μm³ by 5 eV. The sphere's plasmon needs ε₁ near −3.5 and a small ε₂.", "From 4.92 eV to 5.61 eV, ε₁ is negative for one polarisation and positive for another, and that is the widest of several such stretches. But to count as hyperbolic it has to be larger in size than ε₂ in both, and no such range is 0.05 eV wide. Within that stretch it comes nearest at 5.27 eV, where ε is 1.6 + 7.3i across c and −1.4 + 6.3i along c."]}, "run_times": {"this_property": ["r²SCAN single point with independent-particle optics (9 atoms, 576 k-points, 75 empty bands): 40 min on 4 vCPUs (AMD EPYC)."]}}